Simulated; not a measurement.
{"formula": "Sr2SiSe4", "space_group": "P2_1/m", "property": "orbital make-up of the electronic states", "method": {"name": "r²SCAN+rVV10, with Löwdin's projections of the states", "program": "our DFT code", "known_error": "In our tests on 61 crystals, our DFT code and VASP agreed within 0.05 eV on a centre and 1 point on a share nine times in ten, but another choice of orbitals often changes a share by 10 to 60% of itself, and typically moves a centre by 0.1 eV, or by 0.3 for an early metal's d and 0.7 for a metal's p."}, "notes": ["Our DFT code projects the states on free atoms' orbitals, made orthogonal by Löwdin's method, and our own script averages over energy, so counts and shares are approximate.", "A shell's centre is the mean energy of the middle 80% of its filled states, over all its element's atoms, and its marks are the means around their 10% and 90% points. Its count includes its share of the bonds, so a formally empty shell has one too.", "Energies are from the valence-band top, and states are counted down to −17 eV. A shell may have gaps between its marks, so its centre is a mean and needn't be a level. Weight in a distant band can pull a mark far out, and the centre too.", "The shares of the highest filled and the lowest empty state are means over any states that are degenerate with them. Those within 0.3 eV can differ, since a flatter band nearby can outweigh that state.", "The empty d shell of Sr is projected on for the shares, and not for the counts.", "The d shell of Sr is wide enough to take in part of the neighbours' states, so its weight in the filled states can be too high.", "These states are calculated without spin–orbit coupling, which would split Se 4p.", "The remaining notes are on the crystal's structure and ground state.", "The gap in r²SCAN+rVV10 is typically 20 to 30% too narrow, by our tests."], "caution": "Some of these results are doubtful; see the notes after them.", "values": {"filled_shells": {"Si 3p": {"electrons_per_atom": 2.3, "centre_eV": null, "lower_mark_eV": null, "upper_mark_eV": -3.0}, "Se 4p": {"electrons_per_atom": 5.0, "centre_eV": -1.98, "lower_mark_eV": -4.5, "upper_mark_eV": -0.6}}, "shares_within_0.3_eV_of_the_valence_band_top_percent": {"Se 4p": 95, "Sr 4d": 2, "the rest": 2}, "shares_within_0.3_eV_of_the_conduction_band_bottom_percent": {"Sr 4d": 28, "Se 4p": 23, "Si 3p": 7, "the rest": 42}, "shares_of_the_highest_filled_state_percent": {"Se 4p": 97, "Sr 4d": 1, "the rest": 2}, "shares_of_the_lowest_empty_state_percent": {"Se 4p": 25, "Sr 4d": 19, "Si 3p": 6, "the rest": 50}}, "structure": {"cell": {"a": 6.883, "b": 6.933, "c": 8.482, "beta": 108.1}, "sites": [["Sr", "2e", 0.2237, 0.25, 0.0531], ["Sr", "2e", 0.2669, 0.25, 0.5685], ["Si", "2e", 0.7793, 0.25, 0.2009], ["Se", "2e", 0.5873, 0.25, 0.3757], ["Se", "2e", 0.6071, 0.25, 0.9261], ["Se", "4f", 0.003, 0.0035, 0.7389]], "relaxed_in": "r²SCAN+rVV10", "starting_structure": "a calculated one from the Alexandria database"}, "ground_state": {"method": "r²SCAN+rVV10", "program": "our DFT code", "energy_above_hull_meV_per_atom": 0, "magnetic_order": "none"}, "notes_on_the_results": {"notes": ["Part of Si 3p lies far down, among the s bands, which pull its lower mark down to −12.3 eV, and can pull its centre too, which comes out at −6.08 eV, so neither is given as a value.", "The rest of the states lies in shells that aren't named, such as most elements' outer s, or in no orbital, as between the atoms. At the conduction-band bottom it is so large that the named shells are a poor description. Most metals' empty p shells aren't projected on, so their neighbours' counts and shares take in part of that weight."]}, "run_times": {"this_property": ["Our DFT code, r²SCAN+rVV10 single point with density of states, 2 runs (14 atoms, 48 k-points, 504-point k-mesh for the density of states): 44 to 46 s each on 16 vCPUs (AMD EPYC).", "Of these, the runs added for the analysis of the shells (methods run: r²SCAN+rVV10) used 12 vCPU-minutes.", "Of these, the runs added for the analysis of the band edges (methods run: r²SCAN+rVV10) used 12 vCPU-minutes.", "A calculation may also rest on runs that weren't added for it."]}}